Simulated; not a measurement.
{"formula": "AgPd2F5", "space_group": "C2/m", "property": "magnetic ordering temperature, exchange couplings and magnons", "method": {"name": "r²SCAN fit to collinear orders' energies, with a classical Monte Carlo", "program": "The DFT code and UppASD 6.0.2", "known_error": "On insulators in our tests, it came within a quarter of the measured ordering temperature for 8 of 17, and was mostly too high."}, "notes": ["The couplings are from the energies of collinear orders, with the relaxed crystal held. 18 runs were made, in cells of up to 64 atoms. The k-meshes have 24 to 48 points.", "The magnons are from linear spin-wave theory without anisotropy.", "The Curie–Weiss temperature is much rougher than an ordering temperature, and can have the wrong sign where couplings compete.", "A coupling's neighbours are the number of such pairs that an atom of its first site has, on average.", "With the same couplings, quantum spins S would have mean-field and Curie–Weiss temperatures (S + 1)/S times as large as these classical ones.", "An element's sites are numbered as they come in the structure.", "The remaining notes are on the crystal's structure and ground state.", "r²SCAN can choose the wrong magnetic order, or give one to a crystal that really has none."], "caution": "The crystal's structure or ground state is in some doubt; see the notes after the results.", "values": {"neel_temperature_K": 29, "mean_field_temperature_K": 45, "curie_weiss_temperature_K": 28, "model_keeps_the_order": true, "magnon_bandwidth_meV": 21, "fastest_magnon_speed_km_per_s": 2.9, "slowest_magnon_speed_km_per_s": 1.2, "mean_spins_with_what_they_induce_μB": {"Pd3": 2.0}, "chief_couplings": [{"pair": "Pd3–Pd3", "distance_Å": 3.53, "neighbours": 2, "spins": "parallel", "J_meV": 3.4}, {"pair": "Pd3–Pd3", "distance_Å": 5.83, "neighbours": 2, "spins": "opposed", "J_meV": -0.03}, {"pair": "Pd3–Pd3", "distance_Å": 6.09, "neighbours": 2, "spins": "opposed", "J_meV": -1.26}, {"pair": "Pd3–Pd3", "distance_Å": 6.48, "neighbours": 2, "spins": "parallel", "J_meV": -0.09}, {"pair": "Pd3–Pd3", "distance_Å": 6.82, "neighbours": 2, "spins": "opposed", "J_meV": 0.42}, {"pair": "Pd3–Pd3", "distance_Å": 6.82, "neighbours": 2, "spins": "opposed", "J_meV": -0.11}, {"pair": "Pd3–Pd3", "distance_Å": 7.04, "neighbours": 4, "spins": "opposed", "J_meV": -0.06}, {"pair": "Pd3–Pd3", "distance_Å": 7.07, "neighbours": 2, "spins": "parallel", "J_meV": -0.03}, {"pair": "Pd3–Pd3", "distance_Å": 7.38, "neighbours": 2, "spins": "parallel", "J_meV": 1.53}, {"pair": "Pd3–Pd3", "distance_Å": 7.38, "neighbours": 2, "spins": "parallel", "J_meV": -0.11}]}, "structure": {"cell": {"a": 11.661, "b": 7.066, "c": 6.093, "beta": 114.2}, "sites": [["Ag", "4i", 0.4157, 0, 0.6427], ["Pd", "2a", 0, 0, 0], ["Pd", "2c", 0, 0, 0.5], ["Pd", "4e", 0.25, 0.25, 0], ["F", "4i", 0.3636, 0, 0.0794], ["F", "8j", 0.1232, 0.197, 0.174], ["F", "8j", 0.1259, 0.2049, 0.6239]], "relaxed_in": "r²SCAN", "starting_structure": "a calculated one, made by putting other elements into a structure from the Materials Project or the Crystallography Open Database and relaxing it with the learned potential PET-OMat"}, "ground_state": {"method": "r²SCAN", "program": "dft", "energy_above_hull_meV_per_atom": 56, "magnetic_order": "antiferromagnetic"}, "notes_on_the_results": {"notes": ["They are fitted to E = −Σ J e·e over pairs of unit vectors, so a positive J favours parallel spins. There are 10 couplings, out to 7.4 Å, which take in those of longer bonds. The fit misses the energies by 0.01 meV per spin, where those energies span 12 meV per spin.", "All of one atom's couplings add up to: Pd3 +11.6 meV. In such a sum each counts as positive where it favours this order. In the model, parallel spins lie 2.2 meV per spin above this order, with the structure held.", "In the model this order is stable against every small turn, so no spiral, canting or other order lies lower.", "The remaining notes are on the crystal's structure and ground state.", "The crystal's relaxation began in space group Imma with 16 atoms in the primitive cell, and didn't keep that symmetry.", "Without a U, the gap in r²SCAN of a compound with moments on an open d shell can be several times too narrow."]}, "run_times": {"this_property": ["r²SCAN single point, 18 runs (spin-polarised): from 16 s (32 atoms, 48 k-points) to 1.9 min (64 atoms, 24 k-points) on 16 vCPUs (AMD EPYC), summing to 16 min.", "UppASD, classical Heisenberg Monte Carlo temperature scan with the model's ground state and spin waves (4 spins and 44 couplings per cell, supercells of some thousands of spins): 14 s on 16 vCPUs (Intel Xeon).", "Together these used 4.3 vCPU-hours."]}}